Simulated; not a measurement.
{"material": "amorphous SiO₂/largely crystalline HfO₂ with an oxide layer of 75% B and 25% Sn", "family": "dipole layers between amorphous silica and largely crystalline hafnia", "design": {"dopant": "Sn", "codopant": "B", "share": 75}, "added_cations_1e14_per_cm2": {"B": 5.44, "Sn": 1.81}, "method": "Learned potentials made this structure. NEP89 quenched the two films, and PET-MAD relaxed them, and then, with every mass set to 25 u, melted the middle of the stack at 5000 K, held it at 3200 K for 4.5 ps, cooled it to 1400 K in 9 ps and then to 100 K, and relaxed it. r²SCAN in our DFT code at 500 eV (PAW, Γ point, dipole correction) then relaxed it for up to 12 steps, towards 0.12 eV/Å. Atoms tagged 0 stayed where the potentials put them, and those tagged 2 moved as one body. The undoped stacks' and crystalline oxides' values were calculated beforehand in our DFT code, with the same PAW files. A threshold shift is the vacuum step of a blank, which is the same stack with a layer of HfO₂, less this stack's.", "check_against_measurements": {"summary": "This method missed its check against measured shifts twice. At first, against the stack with no layer, only three of La, Al, Y, Mg and Sc had the right sign, where four were asked. The blank was brought in after that, and Ti, Ta, Sr and three lanthanides were tried, the last with Y standing in for them in the melt. Differences between layers were then 0.32 V off (root mean square), where 0.25 was allowed and predicting no change gives 0.44. Against the blank, ten of the 11 shifts were too negative, and two of the three measured as positive weren't reproduced. The most negative shift was about twice the largest reported for it, and for the four new elements with negative measured shifts, differences were no better than predicting none. So the check supports a large change's direction, and not its size. Most measured doses are unknown, and two values are inferred from abstracts. The other elements, and the gap, thickness and energy, are unchecked.", "properties": {"threshold shift": {"bar": "missed, with differences between layers 0.32 V off, where 0.25 was allowed and predicting no change gives 0.44, and two of three measured positive shifts not reproduced", "least_change_taken_as_resolved": "0.75 V"}}}, "limits": "There is no silicon channel, gate metal or fixed charge, and the layer was put at the interface by hand. The potentials have no explicit long-range electrostatics. PET-MAD's energies favour large dipoles more than r²SCAN's do, so it probably exaggerates differences between layers. The slab's free faces can set its gap. The melt's height is fixed by an assumed volume for each oxide, which the added thickness mostly repeats.", "zero_of_the_shifts": "The blank only adds HfO₂ to HfO₂, which should shift nothing, yet its vacuum step lies 0.26 ± 0.05 V from that of the stack with no layer, for an unknown cause. So the zero of these shifts is unsure by about that much, and those from the blank were mostly more negative than the measured ones. This layer's mean shift is negative from the blank and positive from the stack with no layer, so the calculation doesn't show which way it moves a threshold.", "cells": 111, "threshold_shift_V": {"mean": -0.013, "standard_error": 0.08}, "added_thickness_angstrom": {"mean": 2.352, "standard_error": 0.027}, "slab_gap_r2SCAN_plus_HSE06_opening_eV": {"mean": 4.228, "standard_error": 0.077}, "energy_per_cation_from_crystalline_oxide_eV": {"mean": 0.332, "standard_error": 0.039}, "single_cells_shifts_V": [1.1, -0.48, 0.37, -1.23, -0.5, -0.55, 0.33, -0.2, 0.49, -0.6, -0.66, -0.33, -1.1, -0.65, 1.29, 0.15, -0.32, 0.35, 0.45, 0.16, -1.5, -0.24, 0.43, 0.31, -1.13, 0.11, 0.49, 1.1, -2.38, -0.28, 0.08, -0.86, 0.42, 0.73, -0.31, -0.73, -0.05, 0.21, 0.01, 0.11, 0.43, 2.77, 1.06, 0.37, -1.13, -0.92, -0.45, 0.66, 0.32, 0.54, -0.59, -0.87, 0.71, -0.19, 1.18, -0.74, -0.53, 0.92, 0.14, -0.77, 0.4, 0.13, -1.51, 0.92, -1.37, 0.2, -1.15, -0.14, -0.01, 0.71, -1.63, 0.98, 0.61, -0.85, 0.58, 0.66, -0.48, -0.34, 0.26, 0.02, -0.08, 0.44, 1.95, -0.57, -1.16, 0.56, -1.57, 0.1, 1.64, 0.0, 1.47, -1.07, -0.68, -0.72, 0.25, 0.06, 0.49, 0.12, 0.45, 0.52, 0.06, 0.13, 1.28, 0.16, -0.13, -1.64, 1.9, -0.7, 0.1, 0.32, -0.7], "report": "Means over 111 cells, each ± its standard error. Learned potentials melted, quenched and relaxed them, and r²SCAN relaxed their middles further.\nLeft out: 16 because the gap was under 0.2 eV; 1 because an atom of the melt reached an outer face.\nThreshold shift from the blank: −0.01 ± 0.08 V. Single cells scatter by 0.84 V, with quartiles of −0.60, +0.10 and +0.45 V.\nThat is a dipole of −0.00 ± 0.03 D for each added cation, counted positive where the hafnia's side is positive.\nFrom the stack with no layer, the shift would be +0.24 ± 0.08 V. The check against measurements didn't settle which zero is better. The two zeros give opposite signs here.\nFormal ionic charges on the same atoms, with no electronic screening, would give +0.46 ± 0.39 V from the blank.\nIn 4 of the cells, HSE06 at fixed atoms moves the shift by −0.00 ± 0.02 V. That isn't included.\nNo measured shift was compared for B.\nNo measured shift was compared for Sn.\nB: effective coordination number 3.0, with B–O bonds of 1.38 Å. Of its oxygens, 26% also bind Si and 58% Hf. Its depths have a standard deviation of 2.0 Å.\nSn: effective coordination number 4.6, with Sn–O bonds of 2.01 Å. Of its oxygens, 27% also bind Si and 56% Hf. Its depths have a standard deviation of 1.5 Å.\nAgainst the stack with no layer, Si–O–Si bridges change by −0.5 ± 0.2 a cell, and oxygens on just one Si by +1.2 ± 0.4. Against the blank, whose HfO₂ itself opens about two bridges, they change by +1.6 ± 0.2 and −3.0 ± 0.4.\nCells with an O–O bond: 4.\nThickness added to the stack with no layer: +2.35 ± 0.03 Å. The melt was held 2.24 Å taller, by an assumed 30.9 Å³ for each added cation with its oxygen, so this thickness mostly repeats an input.\nGap of the whole slab: 4.23 ± 0.08 eV, against 5.09 in the blank. It is r²SCAN's mean of 3.12 eV, plus the 1.11 eV that HSE06 adds in 4 of the cells.\nIn r²SCAN the highest filled state lies 94% on O, with 34% in the two unmelted outer layers. In r²SCAN the lowest empty state lies 53% on O, 30% on Sn, 13% on Hf, with 10% in the two unmelted outer layers. A state's shares are as our DFT code divides it among the atoms, and another division would give other shares.\nEnergy to take in a cation from B₂O₃ (space group 152, relaxed in r²SCAN in VASP) and SnO₂ (space group 136, relaxed in r²SCAN in VASP): +0.33 ± 0.04 eV. It includes what the fast quench leaves in the glass.\nr²SCAN's root mean square force on the melted atoms was 0.25 eV/Å before it relaxed them. The largest force left in a cell has a median of 0.11 eV/Å, and is at most 4.92.", "run_times": ["melt and quench of 2 cells with the learned potential PET-MAD, 64 runs (165 atoms): 3,891 to 7,274 s each on 4 vCPUs (AMD EPYC).", "r²SCAN relaxation in our DFT code, 127 runs (165 atoms): 132 to 909 s each on 16 vCPUs (AMD EPYC, Intel Xeon).", "HSE06 single point in our DFT code, 4 runs (165 atoms): 714 to 772 s each on 16 vCPUs (Intel Xeon)."]}